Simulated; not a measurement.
{"formula": "Sc3SeBr7", "space_group": "P3m1", "property": "relaxed structure and formation energy", "method": {"name": "r²SCAN+rVV10", "program": "dft", "known_error": "On layered crystals in our tests, it missed measured formation enthalpies by 0.08 eV per atom and volumes by 1.9% on average. Its competing phases and elements may have used any of our builds. Put on one zero, their energies agreed within 0.13 meV per atom in nine of ten, but about one magnetic run in fifty ended in another state."}, "notes": ["A learned potential took the relaxation's first steps, and DFT finished it. No distortion of lower symmetry was looked for, except any that an order of spins or orbitals brings, so the crystal may be unstable against one.", "The hull is built from a list of measured and predicted phases of these elements, in the same method. Most of those were relaxed by a learned potential and then loosely by DFT, which in a few left the potential's cell as it was.", "In our tests the cohesive energies of 22 transition metals missed by 0.4 eV per atom on average, and a compound carries its elements' errors in proportion.", "A label such as Br1 counts that element's sites, in the structure's order.", "The formation energy is relative to hcp Sc (ferromagnetic in r²SCAN+rVV10, unlike the real metal; the moments lower that metal by about 40 meV per Sc atom), trigonal Se and solid Br₂.", "Our list of phases has no other structure of this formula, so none was compared.", "The gap of a halide in r²SCAN+rVV10 is typically 25 to 35% too narrow, by our tests."], "structure": {"cell": {"a": 7.652, "c": 6.219}, "sites": [["Sc", "3d", 0.1606, 0.8394, 0], ["Se", "1a", 0, 0, 0.2397], ["Br", "1b", "1/3", "2/3", 0.7443], ["Br", "3d", 0.4964, 0.5036, 0.2319], ["Br", "3d", 0.8361, 0.1639, 0.7498]], "relaxed_in": "r²SCAN+rVV10", "before_relaxation": {"source": "a calculated one, made by putting other elements into a structure from the Materials Project or the Crystallography Open Database and relaxing it with the learned potential PET-OMat", "space_group": "P3m1", "cell": {"a": 7.789, "c": 6.878}, "sites": [["Sc", "3d", 0.16, 0.84, 0], ["Se", "1a", 0, 0, 0.2178], ["Br", "1b", "1/3", "2/3", 0.7669], ["Br", "3d", 0.4941, 0.5059, 0.2081], ["Br", "3d", 0.8387, 0.1613, 0.7728]]}}, "values": {"formation_energy_eV_per_atom": -1.939, "energy_above_hull_meV_per_atom": 19, "cohesive_energy_eV_per_atom": 4.28, "band_gap_eV": 2.65, "gap_is_direct": false, "least_direct_gap_eV": 2.67, "density_g_per_cm3": 4.07, "volume_Å3_per_atom": 28.67, "magnetic_order": "none", "dimensions_of_bonding": 2, "is_polar": true, "nearest_neighbours_Å": {"Sc–Se": 2.6, "Sc–Br": 2.65}, "neighbours": {"Sc": "1 Se at 2.60 Å and 5 Br (4 at 2.65 and 1 at 2.79 Å) [ScSeBr₅ octahedron, angles 86 to 94°]", "Se": "3 Sc at 2.60 Å", "Br1": "3 Sc at 2.79 Å", "Br2": "2 Sc at 2.65 Å (97° apart)", "Br3": "2 Sc at 2.65 Å (88° apart)"}, "shortest_distances_of_other_pairs_Å": {"Sc–Sc": 3.69}, "lowest_mixture_of_other_formulas": [{"formula": "ScBr3", "space_group": "R-3", "share_of_atoms": 0.849, "formation_energy_eV_per_atom": -1.954, "structure_is_by_analogy": true}, {"formula": "Sc2Se3", "space_group": "Fddd", "share_of_atoms": 0.151, "formation_energy_eV_per_atom": -1.976, "structure_is_from": "the Materials Project"}], "energy_above_that_mixture_meV_per_atom": 19}, "notes_on_the_results": {"notes": ["Through its 1 Se and 5 Br, Sc shares edges with 4 Sc.", "The strongest bonds, judged by their lengths, form layers, and the shortest contact between those is Se–Br at 3.84 Å.", "No moments survive from a start with parallel spins.", "The band gap is indirect, from a point near k = (0.09, 0.06, 0) to Γ. At their nearest, the two edges' k-points lie 0.13 Å⁻¹ apart. The least direct gap lies at Γ. Here k is in the reciprocal axes of the conventional cell."]}, "run_times": {"relaxation_and_ground_state": ["r²SCAN+rVV10 single point (11 atoms, 36 k-points, spin-polarised): 25 s on 4 vCPUs (Intel Xeon).", "r²SCAN+rVV10 relaxation (11 atoms, 36 k-points, 7 steps): 18 s on 4 vCPUs (AMD EPYC).", "r²SCAN+rVV10 relaxation (11 atoms, 150 k-points, 2 steps): 10 s on 16 vCPUs (Intel Xeon).", "r²SCAN+rVV10 single point with band energies (11 atoms, 36 k-points, bands at 40 k-points): 5 s on 16 vCPUs (AMD EPYC).", "r²SCAN+rVV10 single point with band energies, 3 runs (11 atoms, 36 k-points): from 8 s (bands at 14 k-points) to 9 s (bands at 15 k-points) on 4 vCPUs (AMD EPYC), summing to 25 s.", "Together these used 8.5 vCPU-minutes."]}}